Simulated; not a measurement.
{"formula": "Na2PbInCl5", "space_group": "Cmc2_1", "property": "relaxed structure and formation energy", "method": {"name": "r²SCAN+rVV10", "program": "dft"}, "notes": ["The values with spin–orbit coupling rest on a further run, with no atom moved. All the others leave it out. In our tests on four compounds of Pb, formation energies lay 0.12 eV per atom below measured enthalpies on average without the coupling, and 0.03 below with it.", "The hull is built from a list of measured and predicted phases of these elements, in the same method. Most of those were relaxed by a learned potential and then loosely by DFT, which in a few left the potential's cell as it was.", "Without spin–orbit coupling, which lowers free atoms of Tl, Pb, Bi and Po, the cohesive energy is too high.", "A label such as Na1 counts that element's sites, in the structure's order.", "The formation energy is relative to bcc Na, fcc Pb, fcc In and Cl₂ molecules.", "Our list of phases has no other structure of this formula, so none was compared.", "Without spin–orbit coupling, the gap in r²SCAN+rVV10 of a halide of Tl or Pb is typically about 10% too narrow."], "values": {"formation_energy_eV_per_atom": -1.574, "energy_above_hull_meV_per_atom": 93, "cohesive_energy_eV_per_atom": 3.19, "band_gap_eV": 2.64, "gap_is_direct": true, "least_direct_gap_eV": 2.64, "density_g_per_cm3": 3.53, "volume_Å3_per_atom": 28.53, "magnetic_order": "none", "formation_energy_with_spin_orbit_eV_per_atom": -1.538, "band_gap_with_spin_orbit_eV": 2.59, "least_direct_gap_with_spin_orbit_eV": 2.59, "dimensions_of_bonding": 3, "is_polar": true, "nearest_neighbours_Å": {"Na–Cl": 2.67, "Pb–Cl": 2.82, "In–Cl": 2.86}, "neighbours": {"Na1": "6 Cl (5 at 2.76 to 2.85 and 1 at 3.55 Å) and 1 Na at 3.33 Å", "Na2": "6 Cl at 2.67 to 3.01 Å [NaCl₆ octahedron, uneven bonds, angles 82 to 101°]", "Pb": "6 Cl at 2.82 to 2.94 Å [PbCl₆ octahedron, angles 85 to 100°]", "In": "5 Cl at 2.86 to 3.31 Å", "Cl1": "2 Na at 2.85 and 2.86 Å, 1 Pb at 2.89 Å and 2 In at 3.00 Å", "Cl2": "2 Pb at 2.94 Å and 3 Na (2 at 3.01 and 1 at 3.55 Å)", "Cl3": "1 Na at 2.67 Å, 2 Pb at 2.83 Å and 1 In at 3.31 Å", "Cl4": "2 Na at 2.76 Å, 1 Pb at 2.82 Å and 1 In at 2.86 Å", "Cl5": "4 Na (2 at 2.76 and 2 at 2.77 Å) and 1 In at 3.30 Å"}, "shortest_distances_of_other_pairs_Å": {"Na–Pb": 3.7, "Pb–Pb": 3.96, "In–In": 3.96}, "lowest_mixture_of_other_formulas": [{"formula": "NaCl", "space_group": "Fm-3m", "share_of_atoms": 0.444, "formation_energy_eV_per_atom": -2.147, "structure_is_from": "the Materials Project"}, {"formula": "PbCl2", "space_group": "Pnma", "share_of_atoms": 0.333, "formation_energy_eV_per_atom": -1.464, "structure_is_from": "the Materials Project"}, {"formula": "In7Cl9", "space_group": "Pa-3", "share_of_atoms": 0.198, "formation_energy_eV_per_atom": -1.137, "structure_is_from": "the Materials Project"}, {"formula": "In", "share_of_atoms": 0.025}], "energy_above_that_mixture_meV_per_atom": 93}, "structure": {"cell": {"a": 3.963, "b": 17.501, "c": 14.811}, "sites": [["Na", "4a", 0, 0.0089, 0], ["Na", "4a", 0, 0.1693, 0.4206], ["Pb", "4a", 0, 0.2912, 0.6243], ["In", "4a", 0, 0.4235, 0.2465], ["Cl", "4a", 0, 0.1265, 0.6067], ["Cl", "4a", 0, 0.2111, 0.978], ["Cl", "4a", 0, 0.2344, 0.2575], ["Cl", "4a", 0, 0.4524, 0.6213], ["Cl", "4a", 0, 0.439, 0.8987]], "relaxed_in": "r²SCAN+rVV10", "before_relaxation": {"source": "a calculated one from the Alexandria database", "space_group": "Cmc2_1", "cell": {"a": 4.09, "b": 17.949, "c": 15.317}, "sites": [["Na", "4a", 0, 0.0103, 0], ["Na", "4a", 0, 0.164, 0.4118], ["Pb", "4a", 0, 0.283, 0.6212], ["In", "4a", 0, 0.4326, 0.2346], ["Cl", "4a", 0, 0.1206, 0.6029], ["Cl", "4a", 0, 0.2238, 0.9822], ["Cl", "4a", 0, 0.2361, 0.2521], ["Cl", "4a", 0, 0.4426, 0.6117], ["Cl", "4a", 0, 0.4452, 0.8973]]}}, "notes_on_the_results": {"notes": ["DFT reaches this structure both by itself and after a learned potential has taken the relaxation's first steps. No distortion of lower symmetry was looked for, except any that an order of spins or orbitals brings, so the crystal may be unstable against one.", "Through its 6 Cl, Na1 shares a face with 1 Na, edges with 2 Na, 2 Pb and 2 In, and corners with 4 Na (Na–Cl–Na 136 to 139°), 1 Pb and 2 In. Through its 6 Cl, Na2 shares faces with 1 Na and 1 Pb, edges with 2 Na, and corners with 4 Na (Na–Cl–Na 136 to 139°), 4 Pb and 5 In. Through its 6 Cl, Pb shares a face with 1 Na, edges with 2 Na, 2 Pb and 2 In, and corners with 5 Na and 1 In. Through its 5 Cl, In shares edges with 2 Na and 2 Pb, and corners with 7 Na, 1 Pb and 2 In (In–Cl–In 83°).", "No moments survive from a start with parallel spins.", "The band gap is direct, at the zone-boundary point k = (0.5, 0.5, 0). Here k is in the reciprocal axes of the conventional cell."], "on_the_method": {"known_error": "On compounds with a large volume per atom in our tests, it missed measured formation enthalpies by 0.06 eV per atom and volumes by 1.7% on average. Its competing phases and elements may have used any of our builds. Put on one zero, their energies agreed within 0.13 meV per atom in nine of ten, but about one magnetic run in fifty ended in another state."}}, "run_times": {"relaxation_and_ground_state": ["The learned potential PET-MAD, first guess at the structure, which DFT may not use (18 atoms): 16 s on 4 vCPUs (Intel Xeon).", "r²SCAN+rVV10 single point, 3 runs (18 atoms, 20 k-points): from 18 s to 58 s (spin-polarised) on 4 vCPUs (Intel Xeon), summing to 2.2 min.", "r²SCAN+rVV10 single point (18 atoms, 96 k-points): 22 s on 16 vCPUs (Intel Xeon).", "r²SCAN+rVV10 relaxation, 2 runs (18 atoms): 10 s (12 k-points, 6 steps) and 20 s (20 k-points, 7 steps) on 16 vCPUs (Intel Xeon).", "r²SCAN+rVV10 single point with band energies (18 atoms, 20 k-points, bands at 52 k-points): 21 s on 16 vCPUs (Intel Xeon).", "r²SCAN+rVV10 single point with band energies (18 atoms, 20 k-points, bands at 7 k-points): 28 s on 4 vCPUs (Intel Xeon).", "r²SCAN+rVV10+SOC single point with band energies (18 atoms, 20 k-points, bands at 10 k-points): 32 s on 16 vCPUs (Intel Xeon).", "Together these used 40 vCPU-minutes."]}}